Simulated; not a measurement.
{"formula": "Sc12Fe6Al", "space_group": "Im-3", "property": "magnetic ground state among collinear orders", "method": {"name": "r²SCAN", "program": "dft", "known_error": "On metals of V to Ni other than oxides and halides in our tests, it told rightly whether a magnet has a net moment or is an antiferromagnet in 82 of 96, made strong magnets' net moments 14% too large on average, and gave moments to 13 of 22 that have no magnetic order. Its competing phases and elements may have used any of our builds. Put on one zero, their energies agreed within 0.13 meV per atom in nine of ten, but about one magnetic run in fifty ended in another state."}, "notes": ["The moments are spins alone, and a site's is that within a sphere whose radius is about 0.4 of its atom's shortest bond.", "Moments that are too large can reverse the polarisation's sign, as they do in iron.", "r²SCAN puts the magnetic metals Cr, Fe and Co too low in energy beside many of their compounds, so one that has been made can seem unstable, most of all where that element is among its competing phases.", "In our tests r²SCAN made most magnetic metals' net moments too large, a few by over half. A weak moment can be several times too large, and even a large one may not be real."], "caution": "Some of these results are doubtful; see the notes after them.", "structure": {"cell": {"a": 9.067}, "sites": [["Sc", "24g", 0, 0.1927, 0.2909], ["Fe", "12e", 0.1187, 0, 0.5], ["Al", "2a", 0, 0, 0]], "relaxed_in": "r²SCAN", "starting_structure": "a calculated one from the Alexandria database"}, "values": {"magnetic_order": "ferromagnetic", "kind_of_order_is_decided_in_this_method": true, "net_moment_μB_per_formula_unit": 8.37, "magnetisation_T": 0.26, "site_moments_μB": {"Sc": -0.18, "Fe": 2.1}, "spin_polarisation_at_fermi_level_percent": -19, "list_of_orders": [{"order": "parallel spins", "energy_meV_per_magnetic_atom": 0}, {"order": "spins opposed in none of the Fe–Fe pairs at 2.15 Å, 1/3 at 3.62 Å and all at 6.84 Å", "energy_meV_per_magnetic_atom": 50}, {"order": "spins opposed in 1/6 of the Fe–Fe pairs at 2.15 Å, 1/4 at 3.62 Å and 7/12 at 6.84 Å", "energy_meV_per_magnetic_atom": 62}, {"order": "spins opposed in none of the Fe–Fe pairs at 2.15 Å, 2/3 at 3.62 Å and none at 6.84 Å", "energy_meV_per_magnetic_atom": 80}, {"order": "spins opposed in all of the Fe–Fe pairs at 2.15 Å, half at 3.62 Å and none at 6.84 Å", "energy_meV_per_magnetic_atom": 199}]}, "ground_state": {"method": "r²SCAN", "program": "dft", "energy_above_hull_meV_per_atom": 110}, "notes_on_the_results": {"notes": ["By their coarse meshes of k-points, the list's energies can be several meV off.", "The polarisation is averaged over about 0.1 eV, and is negative since it favours the minority spin.", "This is the lowest state found from 13 collinear starts. The list's distances and energies, per Fe, are from rougher runs with fewer k-points, on the structure relaxed from parallel spins. With the two compared states relaxed and with the full k-points, the best other state lies 47 meV per Fe higher. The list leaves out further states, from +102 up."]}}